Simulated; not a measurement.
{"formula": "Au2(SeO3)2(SeO4)", "space_group": "Cmc2_1", "property": "dielectric response", "method": {"name": "r²SCAN perturbation theory for the field, and r²SCAN+rVV10 finite displacements for the vibrations, at 0 K", "program": "dft", "known_error": "In our tests against measurements, in r²SCAN, electronic permittivities under 5, in transition metals' compounds, were typically 10% off (4 crystals), and static ones under 20 were 4% off (85, mostly measured at room temperature)."}, "notes": ["In our tests on crystals that have gaps under 1.5 eV and no Pb or Bi, the electronic permittivity was up to 40% off.", "The indices and the reflectance, at normal incidence, hold well below the gap and above the vibrations, and the polarisability is by Clausius and Mossotti's relation. A single permittivity is a mean over directions, and the single index and the reflectance follow from the mean electronic permittivity. The principal indices are listed lowest first, and the birefringence is their spread.", "Tensors have x along a and y in the plane of a and b, and a Born tensor is that of the atom at its site's listed position, with a row for each direction of the field. An element's sites are numbered in the structure's order.", "The listed frequencies are harmonic, at Γ and transverse, with each degenerate set given once. Stability away from Γ wasn't calculated.", "The static permittivity is for a cell that keeps its shape, so it leaves out any part from a piezoelectric strain.", "The values leave out spin–orbit coupling.", "The remaining notes are on the crystal's structure and ground state.", "In our tests on compounds of Rh, Ir, Pd, Pt or Au with oxygen or a halogen, the gap in r²SCAN+rVV10 was typically 30 to 50% narrower than HSE06's, which may itself be too wide."], "values": {"static_permittivity": 6.89, "electronic_permittivity": 4.35, "ionic_permittivity": 2.54, "refractive_index": 2.09, "principal_refractive_indices": [1.843, 2.056, 2.331], "birefringence": 0.489, "reflectance_below_the_gap": 0.124, "electronic_polarisability_Å3_per_formula_unit": 27.4, "static_permittivity_tensor": [[7.91, 0, 0], [0, 8.43, 0], [0, 0, 4.33]], "electronic_permittivity_tensor": [[4.23, 0, 0], [0, 5.44, 0], [0, 0, 3.4]], "born_charges_e": [{"site": "Au", "mean": 2.52, "tensor": [[2.12, 0.01, -1.25], [-0.13, 3.86, -0.29], [-0.52, -0.07, 1.59]]}, {"site": "Se1", "mean": 3.9, "tensor": [[5.95, 0, 0], [0, 2.86, -0.09], [0, 0.73, 2.89]]}, {"site": "Se2", "mean": 3.13, "tensor": [[2.92, -0.01, -1.06], [-0.34, 4.35, 0.01], [0.09, -0.07, 2.11]]}, {"site": "O1", "mean": -1.3, "tensor": [[-1.61, 0, 0], [0, -0.97, 0.38], [0, 0.14, -1.33]]}, {"site": "O2", "mean": -1.35, "tensor": [[-1.58, 0, 0], [0, -1.09, -0.34], [0, -0.55, -1.37]]}, {"site": "O3", "mean": -1.64, "tensor": [[-2.94, -1.11, 0.59], [-0.58, -0.83, 0.06], [0.45, 0.2, -1.15]]}, {"site": "O4", "mean": -1.72, "tensor": [[-0.55, -0.43, 0.33], [0.04, -3.73, 1.59], [-0.14, 0.31, -0.87]]}, {"site": "O5", "mean": -1.59, "tensor": [[-0.62, -0.41, 0.37], [-0.02, -3.33, 1.48], [-0.06, 0.27, -0.83]]}, {"site": "O6", "mean": -1.33, "tensor": [[-2.31, -0.06, 0.42], [-0.06, -0.72, 0.08], [0.07, -0.04, -0.95]]}], "infrared_active_frequencies_cm-1": [27, 53, 63, 65, 71, 73, 96, 96, 108, 109, 109, 131, 134, 140, 141, 146, 150, 169, 186, 187, 189, 197, 200, 202, 206, 208, 273, 287, 292, 297, 314, 315, 334, 339, 353, 354, 374, 382, 458, 459, 460, 510, 527, 528, 545, 548, 560, 563, 588, 601, 651, 654, 659, 663, 679, 684, 740, 749, 754, 846, 850, 853, 900, 903, 953, 968], "permittivity_that_each_adds": [0.0, 0.02, 0.09, 0.0, 0.11, 0.0, 0.02, 0.0, 0.02, 0.0, 0.0, 0.01, 0.03, 0.11, 0.01, 0.01, 0.0, 0.06, 0.01, 0.0, 0.0, 0.0, 0.09, 0.0, 0.0, 0.03, 0.01, 0.0, 0.03, 0.12, 0.0, 0.03, 0.01, 0.0, 0.01, 0.06, 0.08, 0.15, 0.0, 0.0, 0.02, 0.0, 0.0, 0.0, 0.04, 0.03, 0.0, 0.01, 0.07, 0.01, 0.0, 0.73, 0.01, 0.39, 0.0, 0.0, 0.0, 0.01, 0.0, 0.01, 0.0, 0.01, 0.0, 0.01, 0.03, 0.0], "other_optical_frequencies_cm-1": [47, 53, 69, 118, 136, 162, 167, 196, 197, 272, 296, 371, 382, 460, 512, 546, 570, 663, 673, 723, 854], "highest_polar_longitudinal_frequency_cm-1": 968}, "structure": {"cell": {"a": 16.738, "b": 6.293, "c": 8.269}, "sites": [["Au", "8b", 0.1597, 0.0324, 0], ["Se", "4a", 0, 0.1351, 0.6558], ["Se", "8b", 0.1605, 0.4587, 0.3785], ["O", "4a", 0, 0.2349, 0.476], ["O", "4a", 0, 0.2897, 0.8111], ["O", "8b", 0.0793, 0.0362, 0.1783], ["O", "8b", 0.1533, 0.3461, 0.0219], ["O", "8b", 0.1698, 0.2776, 0.535], ["O", "8b", 0.2402, 0.0287, 0.8212]], "relaxed_in": "r²SCAN+rVV10", "starting_structure": "a measured one from the Crystallography Open Database"}, "ground_state": {"method": "r²SCAN+rVV10", "program": "dft", "energy_above_hull_meV_per_atom": 8, "magnetic_order": "none"}, "notes_on_the_results": {"notes": ["Light that passes straight through the layers has indices of 2.056 and 2.331, which differ by 0.275.", "For a field straight across the layers the static permittivity is 4.33. Of the 2.54 that the ions add to the mean permittivity, 0.73 comes from the vibration at 654 cm⁻¹ (kinetic energy 89% O) and 0.39 from that at 663 cm⁻¹ (89% O and 11% Se). The lowest vibration that adds 0.1 or more is at 71 cm⁻¹ (62% O and 29% Se), and adds 0.11. The polar vibrations' mean frequency, weighted by what each adds and taken over inverse squares, is 188 cm⁻¹. That leaves out those under 63 cm⁻¹, which together add only 0.02.", "The lowest optical vibration's kinetic energy is 50% Au, 30% Se and 20% O, and the highest one's 76% O and 24% Se."]}, "run_times": {"this_property": ["r²SCAN+rVV10 finite-difference Γ-point phonons with their ground state (30 atoms, 48 k-points): 5.9 min on 16 vCPUs (AMD EPYC).", "r²SCAN DFPT permittivity and Born charges with their ground state (30 atoms, 48 k-points, further k-points of its own for the field's response): 4.3 min on 16 vCPUs (AMD EPYC).", "Together these used 2.7 vCPU-hours."]}}